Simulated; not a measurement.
{"formula": "PbTiO3", "space_group": "P4mm", "property": "point defect", "of": {"defect": "Tb on Pb's site"}, "method": {"name": "r²SCAN supercell at one k-point, searched from several starting structures in PBEsol, corrected for its size, and set against HSE06's band edges, with the energies of the states that are stable or nearly so from a larger supercell of 125 atoms, with the 4f electrons of Tb held in the core, as many as Tb³⁺ has", "program": "VASP 6.6.1, with our DFT code for the band edges and the permittivity, and pydefect 0.10.1 for the correction", "known_error": "This sort of defect wasn't checked systematically, but donors' levels deeper than 0.1 eV were 0.4 eV from measured ones on average, and anion vacancies' 0.6 eV; any level at which the 4f shell of Tb gains or loses an electron is missing, and so is any charge that needs one; formation energies were 0.5 eV off for Schottky and Frenkel pairs, nearly all in halides, and a like calculation of neutral oxygen vacancies was 0.8 eV off; those tests had no larger supercell."}, "notes": ["Charges from +1 to −1 were calculated, in a supercell of 60 atoms whose images lie 9.7 Å apart. There, at one mean-value k-point, away from Γ, VASP relaxed eight defect structures with PBEsol, and then, with r²SCAN, the best at each charge that the defect held. A relaxation stops, often at its first step in the second functional, once it is predicted to gain under 4 meV more in the first or 8 meV in the second, and that gain is counted. One that runs out of steps may have up to 50 meV left. The size correction (after Kumagai and Oba) uses a static permittivity of 17 to 52 by axis.", "The 4f electrons of Tb are held in the core, so any band edge, level or trapping that they would bring is left out.", "Only the nearest neighbours are listed, so longer bonds may be left out. In such a compound of Pb and Ti, HSE06's gap may be too wide as well as too narrow, and the levels' depths err with it. The edges' error also passes into the formation energies of charged states, and of those with a shallow or localised carrier.", "The remaining notes are on the crystal's structure and ground state.", "The gap in r²SCAN is typically 20 to 30% too narrow, by our tests."], "caution": "Some of these results are doubtful; see the notes after them.", "values": {"host_band_gap_eV": 3.06, "stable_charges": [1, 0], "further_charges_may_be_stable": true, "transition_levels": [{"charges": "+1/0", "above_valence_band_eV": 3.01, "below_conduction_band_eV": 0.05}], "formation_energy_with_fermi_level_at_valence_band_top_eV": {"+1": -1.59, "0": 1.42}, "formation_energy_with_fermi_level_in_mid_gap_eV": -0.06, "growth_for_these_energies": {"favours_the_defect": "most", "chemical_potentials_from_elements_at_0_K_eV": {"Tb": -6.12, "Pb": 0.0}, "in_equilibrium_with": ["elemental Pb", "solid PbTi₃O₇ from the Materials Project", "solid Tb₂Ti₂O₇ from the Materials Project"]}, "unpaired_electrons_outside_4f_shells": {"+1": 0, "0": 1}}, "structure": {"cell": {"a": 3.842, "c": 4.486}, "sites": [["Pb", "1a", 0, 0, 0], ["Ti", "1b", 0.5, 0.5, 0.4515], ["O", "1b", 0.5, 0.5, 0.8397], ["O", "2c", 0.5, 0, 0.3486]], "relaxed_in": "r²SCAN", "starting_structure": "a measured one from the Crystallography Open Database"}, "ground_state": {"method": "r²SCAN", "program": "our DFT code", "energy_above_hull_meV_per_atom": 0, "magnetic_order": "none"}, "notes_on_the_results": {"notes": ["Aligned by the mean electrostatic potential, HSE06's valence-band top lies 0.37 eV below r²SCAN's, and its conduction-band bottom 0.55 eV above r²SCAN's, whose gap is 2.14 eV with the supercell's settings. These values leave out spin–orbit coupling, which narrows the ground state's gap by 0.02 eV. Unless it is said below, a deep level stays put while those edges move, so its depth changes by that edge's shift.", "With r²SCAN, VASP also relaxed the states that are stable or nearly so in a larger supercell, of 125 atoms whose images lie 12.4 Å apart, and corrected them likewise. That changed their energies by −0.07 eV at +1 and −0.02 eV at 0 with the electron trapped. The results include those changes, while the structures and any other state's energy are the first cell's. Counting from the valence-band top, the first cell alone gave (+1/0) at 2.96 eV.", "At the level (+1/0) the electron is localised on a single Ti (one with 5 O neighbours), though it is at the point of spreading. Its energy is taken from the orbital that it fills, in the distorted cell with that orbital empty, since r²SCAN would spread it out, and moves with the conduction-band bottom from r²SCAN to HSE06. It isn't known whether the defect can turn negative, since no starting structure put a second electron into the first one's distortion.", "At a charge of +1, it has 8 O at 2.35 to 2.51 Å, where Pb had 8 O at 2.48 to 2.81 Å. At a charge of 0 the defect has the localised electron. 67% of its orbital is on one Ti. The Ti's 5 bonds to O, of 1.76 to 1.99 Å, lengthen by between 0.03 and 0.11 Å.", "These further numbers aren't settled. The distortion that traps the electron costs 0.91 eV, so that its light would peak at 2.10 eV.", "O₂ is taken as no richer than at 1000 K and 1 bar, and all else is at 0 K. With the Fermi level less than 1.59 eV above the valence-band top its energy is below zero, so it would form until it had pushed the Fermi level back.", "The remaining notes are on the crystal's structure and ground state.", "Its cell's c ends 8% longer than in the measured structure from which it began, which is beyond the usual error."]}, "run_times": {"this_property": ["Our DFT code, r²SCAN single point, 2 runs (5 atoms): 3 s (150 k-points) and 5 s (588 k-points) on 4 vCPUs (AMD EPYC).", "Our DFT code, HSE06 single point with band energies (5 atoms, 180 k-points, bands at 2 k-points): 19 s on 16 vCPUs (AMD EPYC).", "Our DFT code, r²SCAN single point with band energies (5 atoms, 256 k-points, bands at 4 k-points): 7 s on 4 vCPUs (Intel Xeon).", "Our DFT code, r²SCAN DFPT Γ-point phonons, permittivity and Born charges with their ground state (5 atoms, 150 k-points, further k-points of its own for the field's response): 19 s on 4 vCPUs (Intel Xeon 6975P-C).", "pydefect, finite-size charge corrections, 16 runs: 2 to 3 s each on 4 vCPUs, summing to 36 s.", "Its runs, timed or not, include those on the perfect crystal, and any on an element, but not those behind its hull of competing phases."]}}